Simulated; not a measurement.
{"property": "adsorption energy beyond DFT", "adsorbate": "AlMe2Cl", "adsorbate_name": "chlorodimethylaluminium", "adsorbate_formula": "C2H6AlCl", "surface": "Ru(0001), with a quarter layer of O in hcp hollows (2×2)", "series": ["Adsorption of the methylaluminium chlorides on Ru(0001), with a quarter layer of O in hcp hollows (2×2), changing the number of Cl", "Adsorption of compounds of Al on Ru(0001), with a quarter layer of O in hcp hollows (2×2), changing the ligands", "Adsorption of AlMe2Cl on metals with adsorbed O, changing the metal, with its usual cover of O", "Adsorption of AlMe2Cl on the metals, nitrides and oxides that meet in selective deposition, changing the surface", "Adsorption of AlMe2Cl on Ru(0001), changing how the surface is ended"], "definition": "The energy of the slab with one adsorbate, less those of the relaxed clean slab and the free adsorbate, so that a negative one means binding. It has no zero-point, thermal or spin–orbit term.", "slab": "The slab was cut from the bulk crystal, with 4 atomic layers. The lowest 2 are held at the bulk's places. Its cell has 64 Ru and 4 O, and one adsorbate on one side, which is 0.99 per nm².", "structures": "A value beyond DFT is from single points on r²SCAN+rVV10's lattice and structures, and not at its own minimum. The structure with the adsorbate is the lowest found in which it stays whole, from poses that learned potentials proposed. Its Cl is bonded to 1 Ru of the surface; its Al is bonded to 1 O of the surface.", "methods": {"RPA": "Exact exchange and the RPA's correlation on PBEsol's orbitals, with PAW, cutoffs of 570 eV for the orbitals and 200 eV for the response, and the DFT code's own corrections for that cutoff and for the mesh. It takes the whole slab, without spin, in a cell 24 Å high, with a shifted 2×2 mesh, and the free adsorbate in a box. The slab has Fermi–Dirac smearing of 0.1 eV.", "the functionals": "Plane-wave PAW DFT, with a dipole correction and Gaussian smearing of 0.2 eV, extrapolated to none. r²SCAN+rVV10 relaxed the slabs at a cutoff of 570 eV with a shifted 2×2 mesh, and their energies are single points with a shifted 3×3 mesh. rev-vdW-DF2 and vdW-DF2 each relaxed the lowest structure and its references again, with no search of its own (so a looser form may be lower in it) and with the slab scaled to its own lattice, at 510 eV (570 for vdW-DF2). The free adsorbate is in a box, at Γ with 0.01 eV of smearing, relaxed from a conformer that the learned potential OrbMol chose. The DFT code's cutoffs are the middle of a smooth edge, and its single points have its search for lower electronic states. The slab's runs have no spin."}, "known_errors": {"beyond DFT": "This sort of face and adsorbate is unchecked against measurements. Against 16 measured energies of NH₃ and small organic molecules on Cu, Ag, Au and Pt, RPA erred by 0.12 eV (18%) on average, and missed our marks for changes between like cases; r²SCAN+rVV10 erred by 0.22 eV (31%) in the same cases. In tests of convergence alone, a finer mesh or a higher response cutoff moved the RPA by 0.01 eV (1%) on average.", "the functionals": "This sort of face wasn't checked against measurements. On others r²SCAN+rVV10 mostly bound small adsorbates too strongly, with mean errors of 23% for atoms, radicals and CO on bare metals, 31% for other molecules there and 41% on bare conducting compounds. Against the RPA on its own structures, on Cu, Ru, Mo and TiN, r²SCAN+rVV10 bound molecules more strongly by 0.42 eV on average (44%, in 38 cases), and atoms and radicals by 0.45 eV (12%, in 17). rev-vdW-DF2 did so by 21% and 13%. In 70 random cases, two searches that were at least as thorough as this one differed by over 0.05 eV in five (by up to 1.2 eV, or about 50%), and in a sixth only one of them found a minimum with the molecule whole. So a lower structure is missed in a few per cent or more. In 25 cases, 1.3 to 2 times the area moved the energy by 0.02 eV on average (1%), and 0.19 at most. On ten metallic faces two more held layers moved CO's and O's energies by 0.06 eV on average (2%), and by 0.13 at most."}, "notes": ["The energies count from a single molecule, but its vapour can be largely dimers or larger clusters, from which it would bind less strongly."], "adsorption_energy_eV": {"RPA": -1.99, "r²SCAN+rVV10": -2.34, "rev-vdW-DF2": -2.03, "vdW-DF2": -1.75}, "agreement": "All the methods agree on the sign.", "structure": {"about": "In Å, from the slab's nearest atom, with z along the outward normal.", "cell_ang": [[10.788, 0.0, 0.0], [-5.394, 9.343, 0.0], [0.0, 0.0, 28.0]], "adsorbate": ["Al 0.56 0.33 1.73", "C -0.66 1.65 2.49", "H -0.67 2.58 1.92", "H -0.40 1.90 3.52", "H -1.69 1.27 2.50", "C 1.09 -1.37 2.51", "H 0.24 -2.07 2.55", "H 1.46 -1.26 3.53", "H 1.88 -1.86 1.93", "Cl 2.52 1.46 1.14"], "nearest_atoms_of_the_slab": ["O 0.00 0.00 0.00", "Ru 2.63 1.53 -1.31", "Ru -0.06 1.63 -1.29", "Ru 1.39 -0.86 -1.29", "O 2.65 4.66 -0.14", "O 5.36 -0.03 -0.15", "Ru -1.31 3.83 -1.26", "Ru 2.65 -3.04 -1.26", "O -2.73 4.66 -0.13", "Ru 1.22 3.84 -1.26", "Ru 3.93 -0.85 -1.26", "Ru 4.09 3.83 -1.26", "Ru 5.36 1.63 -1.26", "Ru -1.46 -0.84 -1.25"]}, "run_times": ["the RPA on PBEsol's orbitals, in the DFT code, 2 runs (68 to 78 atoms): 197 to 226 s each on one H100.", "the RPA on PBEsol's orbitals, for the free adsorbate, in the DFT code (10 atoms): 28 s on one H100."]}